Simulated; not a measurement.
{"formula": "MnHf2S4", "space_group": "C2/m", "property": "magnetic ground state among collinear orders", "method": {"name": "r²SCAN", "program": "dft", "known_error": "On metals of V to Ni other than oxides and halides in our tests, it told rightly whether a magnet has a net moment or is an antiferromagnet in 82 of 96, made strong magnets' net moments 14% too large on average, and gave moments to 13 of 22 that have no magnetic order. Its competing phases and elements may have used any of our builds. Put on one zero, their energies agreed within 0.13 meV per atom in nine of ten, but about one magnetic run in fifty ended in another state."}, "notes": ["The moments are spins alone, and a site's is that within a sphere whose radius is about 0.4 of its atom's shortest bond.", "A label such as S2 counts that element's sites, in the structure's order.", "The values with spin–orbit coupling rest on a further run, with no atom moved and the spins started along c. All the others leave it out.", "Plain r²SCAN's moments in the antiferromagnetic metals that we tested were about right where the measured ones are large, but 1 to 2 μB too high where those are about 2 μB or less. Plain r²SCAN also gives moments, small or large, to many metals that have no magnetic order.", "Without a U, r²SCAN can turn an insulating sulfide or selenide with moments into a metal, as r²SCAN did GaV₄S₈ in our tests, though most such metals had no gap in HSE06 either."], "caution": "Some of these results are doubtful; see the notes after them.", "values": {"magnetic_order": "antiferromagnetic", "kind_of_order_is_decided_in_this_method": true, "net_moment_μB_per_formula_unit": 0.0, "site_moments_μB": {"Mn": [4.02, -4.02], "Hf": [0.09, -0.09], "S2": [0.04, -0.04]}, "with_spin_orbit": {"sizes_of_spin_moments_μB": {"Mn": 4.02}}, "without_it_on_the_same_k_points": {"sizes_of_spin_moments_μB": {"Mn": 4.02}}, "list_of_orders": [{"order": "the ground state's order (spins opposed in none of the Mn–Mn pairs at 3.58 Å, all at 6.19 Å, none at 7.03 Å and all at 7.06 Å)", "energy_meV_per_magnetic_atom": -4.1}, {"order": "parallel spins", "energy_meV_per_magnetic_atom": 0}, {"order": "spins opposed in none of the Mn–Mn pairs at 3.58 Å, half at 6.19 Å, none at 7.03 Å and half at 7.06 Å", "energy_meV_per_magnetic_atom": 0.4}, {"order": "spins opposed in none of the Mn–Mn pairs at 3.58 Å, all at 6.19 Å, half at 7.03 Å and half at 7.06 Å", "energy_meV_per_magnetic_atom": 4.4}, {"order": "spins opposed in all of the Mn–Mn pairs at 3.58 Å, all at 6.19 Å, half at 7.03 Å and half at 7.06 Å", "energy_meV_per_magnetic_atom": 23}]}, "structure": {"cell": {"a": 13.579, "b": 3.58, "c": 6.192, "beta": 116.7}, "sites": [["Mn", "2a", 0, 0, 0], ["Hf", "4i", 0.2544, 0, 0.2454], ["S", "4i", 0.1218, 0, 0.7931], ["S", "4i", 0.3734, 0, 0.7084]], "relaxed_in": "r²SCAN", "starting_structure": "a calculated one from the Alexandria database"}, "ground_state": {"method": "r²SCAN", "program": "dft", "energy_above_hull_meV_per_atom": 19}, "notes_on_the_results": {"notes": ["By their coarse meshes of k-points, the list's energies can be several meV off.", "Spins are parallel out to 3.58 Å, and opposed in all of the Mn–Mn pairs at 6.19 Å and in none at 7.02 Å. The spins form alternating (001) layers, 5.5 Å apart.", "This is the lowest state found from nine collinear starts. The list's distances and energies, per Mn, are from rougher runs with fewer k-points, on the structure relaxed from parallel spins. With the two compared states relaxed and with the full k-points, this state lies 7.5 meV per Mn below parallel spins. The list leaves out further states, from +9.7 up."]}}